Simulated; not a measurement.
{"material": "amorphous Ta₀.₇P₀.₃O₂.₅ on InGaSb₂", "family": "amorphous insulators on silicon, germanium and other cubic channels", "design": {"channel": "InGaSb2", "host": "Ta", "guest": "P", "share": 0.3, "nitrogen": 0}, "what": "band alignment of amorphous Ta₀.₇P₀.₃O₂.₅ and InGaSb₂(001), as the mean of 10 stacks", "method": "A stack is periodic, with two abrupt interfaces on InGaSb₂(001), and has no native oxide, interlayer, hydrogen or fixed charge. Both of the channel's faces end in Ga and In. The insulator has just enough extra anions to take the electrons of the faces' cut bonds. The channel is an unstrained, ordered cell of eight atoms, and not a random alloy. The insulator was melted and quenched between the faces by the learned potential PET-MAD, with every mass set to 25 u, under restraints that keep the channel whole, its back bonds free of anions, the anions apart and the film unpolarised. Then r²SCAN relaxed it for up to about eight steps at one k-point, with the channel's inner planes held, and lined up the two sides by the potentials at their atoms. The insulator's edges are medians over 6 cells of the glass alone, which PET-MAD quenched and r²SCAN relaxed. They are from PBE0 with 1/ε∞ of exact exchange, in one snapshot of PET-MAD's zero-point and 300 K vibrations. The channel's edges are HSE06's at r²SCAN's lattice, with the valence edge raised as spin–orbit coupling raises r²SCAN's. The code is our DFT code, but for the channel's lattice and spin–orbit shift and the glass's ε∞, which are VASP's. The optical permittivity is from r²SCAN in VASP.", "check_against_measurements": {"summary": "This method failed its check, against internal photoemission from one group on 12 channels and photoemission from seven groups on silicon. Between channels, a change in the insulator's conduction edge over the channel's valence edge was 0.68 eV off (root mean square), where 0.5 was allowed and predicting no change gives 0.70. A change of insulator was 0.69 eV off for electrons, against 0.64, and 0.87 for holes, against 0.92. Without silica, both were about twice as far off as predicting no change. Against internal photoemission, the conduction edges of insulators other than silica lay 0.5 eV too low on silicon, on average, and 0.5 eV too high on germanium. Barriers for holes were 0.7 eV too high on average, and Al₂O₃'s and HfO₂'s on silicon 0.9 to 2.3 eV too high. Nine of the alloy channels weren't compared, SiGe among them. The channel's gap, which the barrier for electrons subtracts, is unchecked, as are the density, the permittivity and the bonds.", "properties": {}}, "caveats": ["The potential feels no long-range field, and it sets where the ions near the interface end up, and so the interface's dipole. Melting eight pairs again in r²SCAN moved their mean barriers by up to 0.7 eV, and the standard errors leave that out.", "A stack has a gap if r²SCAN gives it over 0.3 eV at its one k-point. The others are averaged in, and the mean is unsound if they are the majority.", "By our own rule, a cell is partly crystallised if its cations' strongest Bragg peak is over half a perfect crystal's. Glassy ones have 0.15 to 0.4 of it, and some lie between.", "The hybrid's gaps of these glasses can miss those of real films by about 2 eV either way. Silica's is 9.9 eV against a measured 8.9 (Afanas'ev and Stesmans, 2000)."], "caution": "Some of these results are doubtful; see the notes after them.", "percent_of_stacks_with_a_gap": 90.0, "channel_gap_ev": 0.12, "values": {"electron_barrier_ev": 1.949, "hole_barrier_ev": 4.01, "insulator_gap_ev": 6.079, "density_g_cm3": 5.096, "optical_permittivity": 3.186}, "standard_errors_of_sampling": {"electron_barrier_ev": 0.118, "hole_barrier_ev": 0.128, "insulator_gap_ev": 0.11, "density_g_cm3": 0.075, "optical_permittivity": 0.048}, "standard_deviation_between_stacks_ev": 0.342, "with_the_glass_edges_from": {"r2scan": {"electron_barrier_ev": 1.098, "hole_barrier_ev": 2.713}, "hse06": {"electron_barrier_ev": 1.429, "hole_barrier_ev": 3.446}, "dielectric_dependent_pbe0_at_rest": {"electron_barrier_ev": 1.983, "hole_barrier_ev": 4.216}}, "partly_crystallised_but_counted_with_the_rest": {"stacks": "0 of 10", "cells_of_the_glass": "0 of 6"}, "definitions": "The barrier for holes is the channel's valence edge less the insulator's, and that for electrons is the insulator's conduction edge less the channel's. By our own rule, the glass's valence edge passes over one filled level for every 20 anions, which in oxides usually puts it 0.2 to 0.7 eV under the highest, and with nitrogen can put it further. Its conduction edge passes over up to as many empty levels that are spread over fewer than ten atoms.", "notes_on_the_results": {"caveats": ["The channel has next to no gap in this calculation, and any that the real one has would lower the barrier for electrons."]}, "run_times": ["r²SCAN and HSE06 on the channel's crystal in our DFT code (8 atoms): 296 s on 16 vCPUs (Intel Xeon).", "melt, quench and vibrations of the glass with PET-MAD, 6 runs (105 atoms): 1,186 to 1,490 s each on 4 vCPUs (Intel Xeon).", "r²SCAN relaxation of the glass in our DFT code, 6 runs (105 atoms): 248 to 983 s each on 16 vCPUs (AMD EPYC, Intel Xeon).", "levels of the glass in our DFT code, once with HSE06 and twice with dielectric-dependent PBE0, 6 runs (105 atoms): 275 to 430 s each on 16 vCPUs (AMD EPYC, Intel Xeon).", "melt and quench of the insulator on the channel with PET-MAD, 10 runs (261 atoms): 1,205 to 3,281 s each on 16 vCPUs (AMD EPYC).", "r²SCAN relaxation of the stack in our DFT code, 10 runs (261 atoms): 444 to 1,252 s each on 16 vCPUs (AMD EPYC, Intel Xeon)."]}